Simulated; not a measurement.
{"formula": "CuMnPu2O8", "space_group": "Cmmm", "property": "relaxed structure and formation energy", "method": {"name": "r²SCAN+U (U = 1.7 eV on Mn and 1 eV on Pu)", "program": "dft", "known_error": "On 18 oxides and halides of Np and Pu in our tests, each left out of the fit of its elements' energies, it missed measured formation enthalpies by 0.04 eV per atom on average, but, partly against estimated enthalpies, it put some halides 0.05 to 0.27 too low."}, "notes": ["A learned potential took the relaxation's first steps, and DFT finished it. No distortion of lower symmetry was looked for, except any that an order of spins or orbitals brings, so the crystal may be unstable against one.", "The values with spin–orbit coupling rest on a further run, with no atom moved and the spins started along c. All the others leave it out.", "The hull is built from a list of measured and predicted phases of these elements, in the same method. Most of those were relaxed by a learned potential and then loosely by DFT, which in a few left the potential's cell as it was.", "The energies of the metals with a U, and of O₂, F₂ and Cl₂, each have a shift that is fitted to measured formation enthalpies.", "The density takes Pu's mass number as 244.", "A label such as O1 counts that element's sites, in the structure's order.", "The formation energy is relative to fcc Cu, Mn's fitted energy, Pu's fitted energy and O₂'s fitted energy.", "Our list of phases has no other structure of this formula, so none was compared.", "r²SCAN binds monovalent Cu in oxides too weakly against divalent Cu and the metal, by about 0.1 eV for each Cu atom in our test against measurement. So it makes Cu₂O unstable against CuO and Cu, though the real one is stable.", "The moments on plutonium are the spins alone, without the orbital moment, which opposes the spin and is usually as large or larger. The real moments on plutonium, and their order, may be quite different, or they may vanish.", "Plutonium has no stable isotope, so this crystal is radioactive.", "Its two gaps alone don't show whether spin–orbit coupling has inverted the bands.", "The formation energy isn't corrected for spin–orbit coupling.", "r²SCAN+U can choose the wrong magnetic order, or give one to a crystal that really has none."], "caution": "Some of these results are doubtful; see the notes after them.", "values": {"formation_energy_eV_per_atom": -2.234, "energy_above_hull_meV_per_atom": 177, "band_gap_eV": 0.12, "gap_is_direct": false, "least_direct_gap_eV": 0.32, "density_g_per_cm3": 8.44, "volume_Å3_per_atom": 12.04, "magnetic_order": "ferrimagnetic", "kind_of_order_is_decided_in_this_method": true, "net_moment_μB_per_formula_unit": 8.0, "band_gap_with_spin_orbit_eV": 0.17, "dimensions_of_bonding": 3, "is_polar": false, "nearest_neighbours_Å": {"Mn–O": 1.86, "Cu–O": 1.89, "Pu–O": 2.07}, "neighbours": {"Cu": "6 O (2 at 1.89 and 4 at 2.23 Å, the nearest two 180° apart)", "Mn": "6 O (2 at 1.86 and 4 at 1.99 Å) [MnO₆ octahedron, angles 76 to 104°]", "Pu": "6 O (2 at 2.07 and 4 at 2.17 Å) [PuO₆ octahedron, angles 74 to 105°]", "O1": "1 Cu at 1.89 Å and 2 Pu at 2.17 Å", "O2": "1 Mn at 1.86 Å and 2 Pu at 2.17 Å", "O3": "1 Mn at 1.99 Å, 1 Pu at 2.07 Å and 1 Cu at 2.23 Å"}, "shortest_distances_of_other_pairs_Å": {"Pu–Pu": 3.42, "Cu–Mn": 3.44, "Mn–Pu": 3.62, "Cu–Pu": 3.63}, "lowest_mixture_of_other_formulas": [{"formula": "PuO2", "space_group": "Fm-3m", "share_of_atoms": 0.5, "formation_energy_eV_per_atom": -3.613, "structure_is_from": "the Materials Project"}, {"formula": "MnO2", "space_group": "P4_2/mnm", "share_of_atoms": 0.25, "formation_energy_eV_per_atom": -1.836, "structure_is_from": "the Materials Project"}, {"formula": "Cu3O4", "space_group": "P2_1/c", "share_of_atoms": 0.194, "formation_energy_eV_per_atom": -0.753, "structure_is_by_analogy": true}, {"formula": "O2", "share_of_atoms": 0.056}], "energy_above_that_mixture_meV_per_atom": 177}, "structure": {"cell": {"a": 6.391, "b": 6.572, "c": 6.881}, "sites": [["Cu", "2a", 0, 0, 0], ["Mn", "2d", 0, 0, 0.5], ["Pu", "4l", 0, 0.5, 0.2513], ["O", "4g", 0.2951, 0, 0], ["O", "4h", 0.2915, 0, 0.5], ["O", "8n", 0, 0.1856, 0.2719]], "relaxed_in": "r²SCAN+U (U = 1.7 eV on Mn and 1 eV on Pu)", "before_relaxation": {"source": "a calculated one from the Alexandria database", "space_group": "Cmmm", "cell": {"a": 6.602, "b": 6.647, "c": 6.931}, "sites": [["Cu", "2a", 0, 0, 0], ["Mn", "2d", 0, 0, 0.5], ["Pu", "4l", 0, 0.5, 0.248], ["O", "4g", 0.3004, 0, 0], ["O", "4h", 0.3048, 0, 0.5], ["O", "8n", 0, 0.2087, 0.2522]]}}, "notes_on_the_results": {"notes": ["Through its 6 O, Cu shares edges with 2 Mn, and corners with 8 Pu. Through its 6 O, Mn shares edges with 2 Cu, and corners with 8 Pu. Through its 6 O, Pu shares edges with 2 Pu, and corners with 4 Cu and 4 Mn.", "The gap depends on the magnetic order: on the k-points of the final runs in r²SCAN+U, an order with opposed spins at +19.0 meV per Cu or Mn or Pu atom has a gap about 0.4 eV wider than the given order's.", "An order of the f orbitals strains the crystal by up to 1.1% and shifts atoms by up to 0.09 Å, which is averaged out in the structure that is given.", "Occupations of the d and f shells' natural orbitals, out of 1 for each spin, with U = 1.7 eV on Mn and 1 eV on Pu: Mn, majority 0.99 × 2, 0.98, 0.64, 0.50 and minority 0.29, 0.25, 0.11, 0.10, 0.08; Pu, majority 0.98 × 2, 0.96, 0.47, 0.28, 0.27, 0.08 and minority 0.21, 0.19, 0.14, 0.08, 0.06, 0.05, 0.01. These 5f orbitals are found without spin–orbit coupling, which would mix them, so the real states are combinations of them.", "The electrons with a U may settle in several states, and this is the lowest that a search found in this cell. The orbitals with a U have less symmetry than the starting structure, and the atoms were free to follow. An order of f orbitals can distort a crystal far more here than it really does.", "The band gap is indirect, from a point near k = (0.5, 0.5, 0.3) to the zone-boundary point k = (0, 0, 0.5). Both edges of the gap belong to the majority spin. The least direct gap within one spin lies at the zone-boundary point k = (0, 1, 0.5). Here k is in the reciprocal axes of the conventional cell.", "The crystal has moments on Cu, which has no U, and in our tests on such compounds so narrow a gap in r²SCAN+U was typically a seventh of HSE06's."]}, "run_times": {"relaxation_and_ground_state": ["The learned potential PET-OMat, first guess at the structure, which DFT may not use (12 atoms): 7 s on 4 vCPUs (Intel Xeon).", "r²SCAN+U single point, 20 runs (12 atoms): from 29 s (36 k-points, spin-polarised, light settings) to 2.9 min (144 k-points, spin-polarised, light settings) on 4 vCPUs (Intel Xeon), summing to 32 min.", "r²SCAN+U single point, 35 runs (spin-polarised): from 29 s (12 atoms, 256 k-points) to 3.7 min (48 atoms, 64 k-points) on 16 vCPUs, summing to 53 min.", "r²SCAN+U search for the lowest filling of the orbitals, 3 runs (12 atoms, spin-polarised, light settings): from 36 s (24 k-points) to 7.1 min (32 k-points) on 4 vCPUs (Intel Xeon), summing to 9.0 min.", "r²SCAN+U relaxation, 7 runs (spin-polarised): from 95 s (12 atoms, 126 k-points, 7 steps) to 21 min (24 atoms, 80 k-points, 18 steps) on 16 vCPUs (Intel Xeon), summing to 51 min.", "r²SCAN+U single point with band energies, 3 runs (12 atoms, 256 k-points, spin-polarised): from 23 s (bands at 10 k-points) to 82 s (bands at 274 k-points) on 16 vCPUs, summing to 2.7 min.", "r²SCAN+U single point with band energies (12 atoms, 90 k-points, bands at 19 k-points, spin-polarised): 93 s on 4 vCPUs (Intel Xeon).", "r²SCAN+U+SOC single point with band energies, 2 runs (12 atoms, 90 k-points): 3.5 min (bands at 19 k-points) and 11 min (with a search for the band edges over many further k-points) on 16 vCPUs (Intel Xeon).", "Together these used 35 vCPU-hours."]}}